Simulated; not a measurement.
{"formula": "ErPdCu4", "space_group": "F-43m", "property": "Bader charges", "method": {"name": "r²SCAN, with Bader's analysis of the density", "program": "our DFT code", "known_error": "In our tests on ten compounds of lanthanides with 4f in the core, our DFT code's charge on the lanthanide was 0.03 to 0.08 e higher than VASP's, and no other element's differed by more."}, "notes": ["A Bader charge is not an oxidation state: in a salt it's usually smaller, and in an alloy it also counts how the atoms share the space.", "Our own script averages the atoms' charges, and gives any maximum of the density on a bond between two like atoms of a non-metal or metalloid to those atoms.", "Electrons between the atoms, as in an electride, count as an atom's unless the density has a maximum there.", "The remaining notes are on the crystal's structure and ground state.", "Er is calculated as trivalent, with its 4f electrons held in the core, so their moment and levels are left out. Its PAW file is pslibrary's, regenerated with an added f projector that was set by agreement with VASP."], "caution": "The crystal's structure or ground state is in some doubt; see the notes after the results.", "structure": {"cell": {"a": 6.969}, "sites": [["Er", "4a", 0, 0, 0], ["Pd", "4c", 0.25, 0.25, 0.25], ["Cu", "16e", 0.6241, 0.6241, 0.6241]], "relaxed_in": "r²SCAN", "starting_structure": "a calculated one from the Materials Project"}, "values": {"mean_charges_e": {"Er": 1.61, "Pd": -0.67, "Cu": -0.23}, "mean_basin_volumes_Å3": {"Er": 14.1, "Pd": 19.0, "Cu": 12.9}}, "ground_state": {"method": "r²SCAN", "program": "our DFT code", "energy_above_hull_meV_per_atom": 0, "magnetic_order_without_4f_moments": "none"}, "notes_on_the_results": {"notes": ["The remaining notes are on the crystal's structure and ground state.", "Learned potentials relaxed some other structures of this formula and put them higher, and DFT didn't calculate them, so one may still be lower."]}, "run_times": {"this_property": ["Our DFT code, r²SCAN single point with Bader charges (6 atoms, 1,024 k-points): 15 s on 4 vCPUs (AMD EPYC)."]}}